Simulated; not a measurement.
{"formula": "LaRh2Pt", "space_group": "R-3m", "property": "relaxed structure and formation energy", "method": {"name": "r²SCAN", "program": "dft", "known_error": "On alloys and other crystals with few anions or none in our tests, it missed measured formation enthalpies by 0.05 eV per atom and volumes by 1.5% on average. Its competing phases and elements may have used any of our builds. Put on one zero, their energies agreed within 0.13 meV per atom in nine of ten, but about one magnetic run in fifty ended in another state."}, "notes": ["A learned potential took the relaxation's first steps, and DFT finished it. No distortion of lower symmetry was looked for, except any that an order of spins or orbitals brings, so the crystal may be unstable against one.", "The values with spin–orbit coupling rest on a further run, with no atom moved. All the others leave it out.", "The hull is built from a list of measured and predicted phases of these elements, in the same method. Most of those were relaxed by a learned potential and then loosely by DFT, which in a few left the potential's cell as it was.", "In our tests the cohesive energies of 22 transition metals missed by 0.4 eV per atom on average, and a compound carries its elements' errors in proportion.", "The states at the Fermi level are averaged over about 0.1 eV.", "A label such as La1 counts that element's sites, in the structure's order.", "The formation energy is relative to double hcp La, fcc Rh and fcc Pt.", "Our list of phases has no other structure of this formula, so none was compared."], "structure": {"cell": {"a": 5.373, "c": 26.576}, "sites": [["La", "3a", 0, 0, 0], ["La", "6c", 0, 0, 0.1375], ["Rh", "18h", 0.1659, 0.8341, 0.2513], ["Pt", "3b", 0, 0, 0.5], ["Pt", "6c", 0, 0, 0.3327]], "relaxed_in": "r²SCAN", "before_relaxation": {"source": "a calculated one from the Open Quantum Materials Database", "space_group": "R-3m", "cell": {"a": 5.385, "c": 26.648}, "sites": [["La", "3a", 0, 0, 0], ["La", "6c", 0, 0, 0.1379], ["Rh", "18h", 0.1657, 0.8343, 0.251], ["Pt", "3b", 0, 0, 0.5], ["Pt", "6c", 0, 0, 0.3329]]}}, "values": {"formation_energy_eV_per_atom": -0.751, "energy_above_hull_meV_per_atom": 0, "cohesive_energy_eV_per_atom": 5.87, "band_gap_eV": 0.0, "states_at_fermi_level_per_eV_per_atom": 0.48, "unenhanced_sommerfeld_coefficient_mJ_per_K2_per_mol_of_atoms": 1.13, "density_g_per_cm3": 12.14, "volume_Å3_per_atom": 18.45, "magnetic_order": "none", "formation_energy_with_spin_orbit_eV_per_atom": -0.741, "band_gap_with_spin_orbit_eV": 0.0, "states_at_fermi_level_with_spin_orbit_per_eV_per_atom": 0.51, "dimensions_of_bonding": 3, "is_polar": false, "nearest_neighbours_Å": {"Rh–Pt": 2.66, "La–Rh": 3.06, "La–Pt": 3.1}, "neighbours": {"La1": "6 Pt at 3.10 Å, 12 Rh at 3.46 Å and 2 La at 3.65 Å", "La2": "9 Rh (6 at 3.06 and 3 at 3.40 Å), 3 Pt at 3.20 Å and 4 La (3 at 3.47 and 1 at 3.65 Å)", "Rh": "3 Pt (1 at 2.66, 1 at 2.69 and 1 at 2.74 Å), 4 Rh (2 at 2.67 and 2 at 2.70 Å) and 5 La (2 at 3.06, 1 at 3.40 and 2 at 3.46 Å) [icosahedron]", "Pt1": "6 Rh at 2.74 Å and 6 La at 3.20 Å [icosahedron]", "Pt2": "6 Rh (3 at 2.66 and 3 at 2.69 Å), 3 La at 3.10 Å and 3 Pt at 3.10 Å"}, "lowest_mixture_of_other_formulas": [{"formula": "La3Rh8Pt", "space_group": "R-3m", "share_of_atoms": 0.626, "formation_energy_eV_per_atom": -0.628, "structure_is_from": "OQMD"}, {"formula": "La2Rh3Pt4", "space_group": "P1", "share_of_atoms": 0.247, "formation_energy_eV_per_atom": -0.808, "structure_is_from": "our own calculations"}, {"formula": "La7Pt16", "space_group": "I-42m", "share_of_atoms": 0.126, "formation_energy_eV_per_atom": -1.148, "structure_is_by_analogy": true}], "energy_above_that_mixture_meV_per_atom": -12}, "notes_on_the_results": {"notes": ["The relaxed crystal is itself among the listed phases, one from OQMD.", "No lower state came from starting with parallel spins."]}, "run_times": {"relaxation_and_ground_state": ["The learned potential PET-MAD, first guess at the structure, which DFT may not use (12 atoms): 12 s on 4 vCPUs (AMD EPYC).", "r²SCAN single point, 5 runs (12 atoms): from 13 s (196 k-points, light settings) to 28 s (500 k-points) on 4 vCPUs (AMD EPYC), summing to 1.7 min.", "r²SCAN relaxation (12 atoms, 196 k-points, 5 steps): 13 s on 16 vCPUs (AMD EPYC).", "r²SCAN single point with band energies (12 atoms, 242 k-points, bands at 98 k-points): 11 s on 16 vCPUs (AMD EPYC).", "r²SCAN single point with density of states (12 atoms, 108 k-points, 864-point k-mesh for the density of states): 10 s on 16 vCPUs (AMD EPYC).", "r²SCAN+SOC single point with density of states (12 atoms, 108 k-points, 864-point k-mesh for the density of states): 34 s on 16 vCPUs (AMD EPYC).", "Together these used 26 vCPU-minutes."]}}